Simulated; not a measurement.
{"stack_from_the_bottom_up": "Mo(110) | MoSi2(110)", "subject": "The electrical resistance and the adhesion of a clean, sharp join of two conductors, as at the floor of a via in a chip's wiring.", "series": ["Sharp joins of Mo and MoSi2 (what changes is their faces or their orientation, and with those the strains of the match)", "Sharp joins with Mo(110) (what changes is the other conductor, and with it the match of the lattices)", "Sharp joins with MoSi2(110) (what changes is the other conductor, and with it the match of the lattices)"], "method": {"structure": "Plane-wave PAW r²SCAN in our DFT code, at 0 K, with a smooth cutoff centred on 450 eV and no spin–orbit coupling. The slab has 110 atoms and 70 Å², with vacuum beyond it and a dipole correction. Its crystals share one plane lattice, at which each bulk was relaxed along the normal. Each lead's outer planes keep that bulk's spacing, and the upper ones move as one block. The rest was relaxed with 12 k-points in the plane and 0.2 eV of Gaussian smearing, without spin.", "search": "The learned potentials PET-MAD-XS and PET-MAD proposed forms, in 450 relaxations and short anneals. Those varied each crystal's translation and twin, and the number of each lead's atoms at its face (by whole formula units), which come from or go to its bulk. 2 of 2 independent searches ended within 0.01 J/m² of PET-MAD's lowest. r²SCAN relaxed 2 forms, and the lowest that kept both leads' crystals whole is given, whose start PET-MAD had put 0.02 J/m² over its own. The faces, their terminations and orientation, and the repeat were chosen, and not searched. The interfaces were kept sharp, so mixing and reaction weren't tried.", "resistance": "Landauer transmission at zero bias between two semi-infinite perfect crystals, from plane-wave PAW DFT in our DFT code, in r²SCAN, PBEsol and LAK (the meta-GGA of Lebeda, Aschebrock and Kümmel), all on one structure. The junction's potential comes from a slab of 220 atoms, with about 15 Å or more of each crystal, k-points that span 38 Å or more, a Gaussian smearing of 0.1 eV and no search for lower electronic states. Each crystal's potential comes from a bulk run of its own. The plane waves fade out smoothly around 450 eV in r²SCAN, 300 eV in PBEsol and 570 eV in LAK. The conductance per area, G, is averaged over the electrons' energies at 300 K, with the atoms at rest, and is summed over 1,179 inequivalent k-points in r²SCAN, which the program refined. With G₁ and G₂ the perfect crystals' ballistic conductances, the specific resistance is 1/G − (1/G₁ + 1/G₂)/2, a formula that takes the arriving electrons' directions to be randomised. 1 fΩ m² is 10⁻¹⁵ Ω m².", "adhesion": "The work of adhesion parts two materials. A bare lead is left with a perfect, pure face, for which any atoms come from or go to its bulk. Each half keeps the stack's plane lattice, and was shaken and relaxed by r²SCAN, with no search for reconstructions. The energies are single points with 26 k-points and 0.15 eV of smearing, extrapolated to none, each with a search for lower electronic states, which tries other magnetic orders in r²SCAN only. PBEsol and RPBE use r²SCAN's structures, scaled evenly to their own mean volume of the two leads."}, "checks_and_errors": {"resistance": "This method missed its lab check. On sharp joins of 27 pairs of elemental metals, the main method differed from the resistances measured in cold, mostly sputtered multilayers by a factor of 1.8 on average, with 16 too high, and several off by over threefold. A magnet counted by a quarter of the sum of its two spins' resistances. Without the 4 pairs that mix most in those samples the mean factor was 1.6. Where two pairs' measurements differ by over 75%, it ordered them rightly 83% of the time. Through a layer of h-BN it was many orders of magnitude under the one measurement, whose transferred sheet may not have been in clean contact. We found no usable measurement for a conducting liner, a residue or a compound's join. As a second code, SIESTA with TBtrans repeated 88 of our smaller junctions in PBEsol, on the same structures and by the same formula. Of those, 53 had a liner or residue, and 81 were drawn at random. It gave no result on 2 more. It hadn't finished 2 more. Our DFT code's whole resistance differed from SIESTA's by a median 1.9%, and by at most 17%.", "adhesion": "Works of adhesion missed our lab check, on 12 similar pairs, nearly all with Cu. Clean cells at 0 K differed from the measurements, most of which were made hot, by 99% of their size on average (10 too high).", "our_tests_of_these_stacks": "In 12 stacks, longer leads with refined k-points moved the resistance by under 4%, but by 9% through graphene. In eight, denser k-points moved the work by under 1%. Relaxing 4 Å more of each lead moved the work by up to 3%, and the resistance by up to 4% in six joins and by 5, 9 and 21% through three crystalline films. In 12 joins drawn at random, a search of twice the effort from another seed found a form over 0.01 J/m² lower once, by 0.02 J/m². Another orientation can change both values far more. ", "limits": "A real join is often rough, mixed or contaminated. A small repeat has no widely spaced misfit dislocations, and fixes the crystals' orientation and strain."}, "layers_in_r²SCAN": {"lower Mo": {"crystal": "bcc", "surface_cells": 10, "principal_strains_in_the_plane_percent": [0.7, -0.3], "strain_along_the_normal_percent": -0.3}, "upper MoSi2": {"crystal": "C11b", "surface_cells": 4, "principal_strains_in_the_plane_percent": [0.3, -0.7], "strain_along_the_normal_percent": 0.1, "least_angle_between_its_closest_rows_and_those_of_the_crystal_below_deg": 4}, "atoms_added_to_the_lower_and_the_upper_lead's_perfect_face": [0, 0]}, "resistance": {"by_method": {"r²SCAN": {"specific_resistance_fOhm_m2": 9.38, "conductance_per_fOhm_m2": 0.07016, "perfect_crystal's_ballistic_conductance_per_fOhm_m2": {"lower Mo": 1.16, "upper MoSi2": 0.113}, "percent_of_channels_reflected": {"lower Mo": 93.9, "upper MoSi2": 37.7}, "percent_that_must_reflect_for_want_of_a_channel_at_the_same_wavevector_of_this_cell": {"lower Mo": 90.0, "upper MoSi2": 0.0}, "program's_estimate_of_the_k_sum's_error_in_the_conductance_percent": 0.8}, "PBEsol": {"specific_resistance_fOhm_m2": 8.84, "conductance_per_fOhm_m2": 0.0746, "perfect_crystal's_ballistic_conductance_per_fOhm_m2": {"lower Mo": 1.19, "upper MoSi2": 0.12}, "percent_of_channels_reflected": {"lower Mo": 93.8, "upper MoSi2": 38.1}, "percent_that_must_reflect_for_want_of_a_channel_at_the_same_wavevector_of_this_cell": {"lower Mo": 90.0, "upper MoSi2": 0.0}, "program's_estimate_of_the_k_sum's_error_in_the_conductance_percent": 0.8}, "LAK": {"specific_resistance_fOhm_m2": 10.3, "conductance_per_fOhm_m2": 0.06444, "perfect_crystal's_ballistic_conductance_per_fOhm_m2": {"lower Mo": 1.11, "upper MoSi2": 0.104}, "percent_of_channels_reflected": {"lower Mo": 94.2, "upper MoSi2": 38.1}, "percent_that_must_reflect_for_want_of_a_channel_at_the_same_wavevector_of_this_cell": {"lower Mo": 91.0, "upper MoSi2": 0.0}, "program's_estimate_of_the_k_sum's_error_in_the_conductance_percent": 0.8}}, "range_across_methods_as_percent_of_their_mean": 15.0, "what_it_adds_to_a_via_of_10_by_10_nm_in_r²SCAN_ohm": 93.8, "specific_resistance_if_the_join_scattered_every_electron_at_random_from_r²SCAN's_leads_fOhm_m2": 4.87}, "adhesion": {"lower Mo | upper MoSi2": {"work_of_adhesion_J_m2": {"r²SCAN": 4.27, "PBEsol": 4.57, "RPBE": 3.72}, "work_functions_of_the_parted_faces_in_r²SCAN_eV": {"lower half": 4.52, "upper half": 4.12}}}, "with_copper_for_comparison": {"Cu(111) | Mo(110)": {"specific_resistance_fOhm_m2": {"r²SCAN": 1.46, "PBEsol": 1.39, "LAK": 1.53}, "work_of_adhesion_J_m2": {"r²SCAN": 3.58, "PBEsol": 3.82, "RPBE": 2.85}}, "Cu(111) | MoSi2(110)": {"specific_resistance_fOhm_m2": {"r²SCAN": 14.8, "PBEsol": 13.5, "LAK": 16.3}, "work_of_adhesion_J_m2": {"r²SCAN": 2.84, "PBEsol": 3.14, "RPBE": 2.22}}}, "bonds_and_charges_in_r²SCAN": {"lower Mo | upper MoSi2": {"spacing_of_the_two_first_layers_A": 2.31, "their_ranges_of_heights_A": [0.18, 0.17], "pairs_of_the_two_materials": {"Mo-Si": {"shortest_A": 2.59, "within_3.07_A": {"per_nm2": 28.4, "mean_A": 2.74}}, "Mo-Mo": {"shortest_A": 2.72, "within_3.48_A": {"per_nm2": 17.0, "mean_A": 2.93}}}, "atoms_at_the_interface": {"lower Mo": {"Mo": {"atoms": 10, "mean_bader_charge_e": 0.11}}, "upper MoSi2": {"Mo": {"atoms": 4, "mean_bader_charge_e": 0.09}, "Si": {"atoms": 8, "mean_bader_charge_e": -0.21}}}}, "the leads' deeper relaxed planes": {"lower Mo": {"Mo": {"atoms": 20, "mean_bader_charge_e": 0.01}}, "upper MoSi2": {"Mo": {"atoms": 8, "mean_bader_charge_e": 0.17}, "Si": {"atoms": 16, "mean_bader_charge_e": -0.07}}}, "net_bader_charge_e_per_nm2": {"lower Mo": 1.7, "upper MoSi2": -1.7}}, "notes": ["In r²SCAN, PBEsol and LAK: a crystal has few channels. "], "structure": {"about": "The relaxed slab. Its first 20 atoms and its next 24 are perfect crystal, which the lower and the upper lead continue.", "cell_A": [[4.4866, 0.0, 0.0], [-0.0213, 15.7135, 0.0], [0.0, 0.0, 34.0]], "atoms_A": [["Mo", -0.013, 9.428, 8.722], ["Mo", 2.233, 7.857, 8.722], ["Mo", -0.009, 6.285, 8.722], ["Mo", 2.237, 4.714, 8.722], ["Mo", -0.004, 3.143, 8.722], ["Mo", 2.241, 1.571, 8.722], ["Mo", 0.0, 0.0, 8.722], ["Mo", 2.224, 14.142, 8.722], ["Mo", -0.017, 12.571, 8.722], ["Mo", 2.228, 10.999, 8.722], ["Mo", -0.011, 7.857, 6.5], ["Mo", 2.235, 6.285, 6.5], ["Mo", -0.006, 4.714, 6.5], ["Mo", 2.239, 3.143, 6.5], ["Mo", -0.002, 1.571, 6.5], ["Mo", 2.243, 0.0, 6.5], ["Mo", -0.019, 14.142, 6.5], ["Mo", 2.226, 12.571, 6.5], ["Mo", -0.015, 10.999, 6.5], ["Mo", 2.231, 9.428, 6.5], ["Mo", -0.005, 3.157, 24.493], ["Mo", 2.223, 14.943, 24.493], ["Mo", -0.015, 11.014, 24.493], ["Mo", 2.233, 7.086, 24.493], ["Si", 0.011, 0.547, 24.493], ["Si", 2.238, 12.332, 24.493], ["Si", 0.0, 8.404, 24.493], ["Si", 2.249, 4.476, 24.493], ["Si", 2.228, 1.839, 24.493], ["Si", 4.456, 13.625, 24.493], ["Si", 2.218, 9.696, 24.493], ["Si", 4.466, 5.768, 24.493], ["Mo", 3.358, 5.122, 26.759], ["Mo", 1.12, 1.193, 26.759], ["Mo", 3.347, 12.978, 26.759], ["Mo", 1.109, 9.05, 26.759], ["Si", 3.373, 2.511, 26.759], ["Si", 1.114, 14.296, 26.759], ["Si", 3.363, 10.368, 26.759], ["Si", 1.125, 6.44, 26.759], ["Si", 1.104, 3.804, 26.759], ["Si", 3.332, 15.589, 26.759], ["Si", 1.094, 11.66, 26.759], ["Si", 3.342, 7.732, 26.759], ["Mo", 4.368, 14.17, 15.334], ["Mo", 2.164, 12.57, 15.378], ["Mo", -0.013, 11.002, 15.473], ["Mo", 2.293, 9.427, 15.383], ["Mo", 0.091, 7.83, 15.343], ["Mo", 2.329, 6.301, 15.327], ["Mo", 0.041, 4.713, 15.37], ["Mo", 2.237, 3.145, 15.506], ["Mo", 4.436, 1.572, 15.375], ["Mo", 2.147, -0.015, 15.332], ["Mo", 4.425, 12.578, 13.169], ["Mo", 2.229, 11.0, 13.184], ["Mo", 0.033, 9.421, 13.171], ["Mo", 2.282, 7.864, 13.15], ["Mo", 0.037, 6.279, 13.148], ["Mo", 2.279, 4.715, 13.166], ["Mo", -0.005, 3.143, 13.19], ["Mo", 2.199, 1.571, 13.168], ["Mo", 4.44, 0.006, 13.148], ["Mo", 2.175, 14.135, 13.149], ["Mo", -0.015, 10.999, 10.949], ["Mo", 2.25, 9.43, 10.949], ["Mo", 0.015, 7.858, 10.945], ["Mo", 2.259, 6.283, 10.944], ["Mo", 0.011, 4.712, 10.947], ["Mo", 2.239, 3.142, 10.95], ["Mo", 4.467, 1.574, 10.947], ["Mo", 2.219, 0.002, 10.944], ["Mo", 4.442, 14.141, 10.945], ["Mo", 2.207, 12.568, 10.949], ["Mo", 3.423, 12.947, 17.766], ["Mo", 1.031, 9.083, 17.77], ["Mo", 3.28, 5.13, 17.769], ["Mo", 1.201, 1.184, 17.772], ["Si", 3.299, 10.384, 17.717], ["Si", 1.007, 6.435, 17.598], ["Si", 3.424, 2.477, 17.705], ["Si", 1.228, 14.279, 17.6], ["Si", 1.152, 11.645, 17.718], ["Si", 3.225, 7.751, 17.601], ["Si", 1.058, 3.836, 17.705], ["Si", 3.453, 15.592, 17.598], ["Mo", 2.251, 14.939, 19.963], ["Mo", -0.016, 11.015, 19.985], ["Mo", 2.205, 7.089, 19.962], ["Mo", -0.004, 3.158, 19.976], ["Si", 2.252, 12.336, 19.967], ["Si", 4.448, 8.395, 19.953], ["Si", 2.221, 4.476, 19.965], ["Si", 0.029, 0.54, 19.943], ["Si", 0.007, 13.633, 19.953], ["Si", 2.203, 9.693, 19.968], ["Si", 4.449, 5.774, 19.942], ["Si", 2.258, 1.839, 19.966], ["Mo", 1.126, 1.194, 22.238], ["Mo", 3.357, 12.979, 22.243], ["Mo", 1.099, 9.049, 22.243], ["Mo", 3.352, 5.121, 22.238], ["Si", 1.123, 14.295, 22.215], ["Si", 3.355, 10.365, 22.227], ["Si", 1.111, 6.44, 22.218], ["Si", 3.372, 2.508, 22.228], ["Si", 3.345, 15.588, 22.218], ["Si", 1.101, 11.663, 22.226], ["Si", 3.333, 7.733, 22.215], ["Si", 1.106, 3.808, 22.228]]}, "run_times": ["r²SCAN relaxation of a bulk crystal, in our DFT code (1 atoms): 4 s on 8 vCPUs (AMD EPYC).", "r²SCAN relaxation of a bulk crystal, in our DFT code (3 atoms): 11 s on 16 vCPUs (AMD EPYC).", "r²SCAN relaxation of the bulk crystals on their common plane lattice, in our DFT code (3 atoms): 65 s on 16 vCPUs (AMD EPYC).", "search for the stack's forms with the learned potentials PET-MAD-XS and PET-MAD, 2 runs (110 atoms): 372 to 846 s each on 16 vCPUs (AMD EPYC).", "r²SCAN relaxation of the stack, in our DFT code, 2 runs (110 atoms): 17 to 22 s each on one H200.", "r²SCAN single point, in our DFT code, 3 runs (50 to 110 atoms): 25 to 45 s each on one H200.", "r²SCAN relaxation of one of the parted halves, in our DFT code, 2 runs (50 to 60 atoms): 8 to 10 s each on one H200.", "PBEsol relaxation of a bulk crystal, in our DFT code (1 atoms): 6 s on 8 vCPUs (AMD EPYC).", "PBEsol relaxation of a bulk crystal, in our DFT code (3 atoms): 13 s on 16 vCPUs (AMD EPYC).", "PBEsol single point, in our DFT code, 3 runs (50 to 110 atoms): 15 to 23 s each on one H200.", "RPBE relaxation of a bulk crystal, in our DFT code (1 atoms): 6 s on 8 vCPUs (AMD EPYC).", "RPBE relaxation of a bulk crystal, in our DFT code (3 atoms): 14 s on 16 vCPUs (AMD EPYC).", "RPBE single point, in our DFT code, 3 runs (50 to 110 atoms): 15 to 27 s each on one H200.", "r²SCAN transmission in our DFT code, 2 runs (220 atoms): 84 to 758 s each on one H200.", "PBEsol transmission in our DFT code, 2 runs (220 atoms): 74 to 612 s each on one H200.", "LAK transmission in our DFT code, 2 runs (220 atoms): 110 to 765 s each on one H200."]}